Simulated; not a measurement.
{"formula": "ErRh2Si2", "space_group": "I4/mmm", "property": "surface energy and work function", "of": {"face": "(0 0 1)", "termination": "half a plane of Er, with Si at 1.20 Å beneath it as cut"}, "method": {"name": "r²SCAN on a slab", "program": "our DFT code", "known_error": "In our r²SCAN tests, work functions were 0.2 eV too low on average and up to 0.7 (37 faces of 16 crystals), and five elements' mean surface energies within 21% of measurement; compounds' are untested."}, "notes": ["The surface stress is rough: in our test on one face of a metal, it went from 0.8 to 1.9 N/m with the mesh and the thickness.", "The cut leaves half of one plane on each side, and a face that ends in a whole plane can have very different values.", "The cut breaks 24.7 Er–Rh (3.19 Å), 24.7 Er–Si (3.09 Å) and 6.2 Si–Si (2.40 Å) bonds per nm², for the two new faces together.", "The slab is bare and stoichiometric. A learned potential (PET-OMat) chose its cut and starting positions, from which r²SCAN relaxed it. A reconstruction may have been missed, and no other thickness was tried.", "The remaining notes are on the crystal's structure and ground state.", "Er is calculated as trivalent, with its 4f electrons held in the core, so their moment and levels are left out. Its PAW file is pslibrary's, regenerated with an added f projector that was set by agreement with VASP."], "structure": {"cell": {"a": 4.022, "c": 9.894}, "sites": [["Er", "2a", 0, 0, 0], ["Rh", "4d", 0, 0.5, 0.25], ["Si", "4e", 0, 0, 0.3785]], "relaxed_in": "r²SCAN", "starting_structure": "a calculated one from the Materials Project", "slab": {"atoms": 30, "thickness_A": 14.8, "surface_cell": {"a": 4.02, "b": 8.04, "gamma": 90.0}}}, "values": {"surface_energy_J_per_m2": 1.79, "work_function_eV": 2.94, "tensile_surface_stress_averaged_over_directions_N_per_m": 0.5, "outer_atoms_move_out_from_slab_middle_A": {"Er": -0.41}}, "ground_state": {"method": "r²SCAN", "program": "our DFT code", "energy_above_hull_meV_per_atom": 0, "magnetic_order_without_4f_moments": "none"}, "notes_on_the_results": {"notes": ["Another cut of this face gives 1.72 J/m², as the mean of its two sides."]}, "run_times": {"this_property": ["The learned potential PET-OMat, first guess at the structure, which DFT may not use (5 atoms): 9 s on 4 vCPUs (AMD EPYC).", "The learned potential PET-OMat, screening and relaxations of candidate slabs, 3 runs (at most 112 atoms): from 36 s (1 face) to 2.3 min (13 faces) on 16 vCPUs (AMD EPYC), summing to 3.5 min.", "Our DFT code, r²SCAN relaxation in a fixed cell (15 atoms, 81 k-points, cell with vacuum, 5 steps): 29 s on 4 vCPUs (Intel Xeon 6975P-C).", "Our DFT code, r²SCAN relaxation in a fixed cell (30 atoms, 45 k-points, cell with vacuum, 5 steps): 31 s on 16 vCPUs (AMD EPYC).", "Our DFT code, r²SCAN single point, 3 runs: from 17 s (5 atoms, 14×14×14 k-mesh) to 57 s (5 atoms, 2,548 k-points) on 4 vCPUs (Intel Xeon 6975P-C), summing to 1.9 min.", "Our DFT code, r²SCAN single point, 2 runs: 4 s (10 atoms, 1,372 k-points) and 4 s (30 atoms, 98 k-points, cell with vacuum) on one H100 GPU.", "Our DFT code, r²SCAN relaxation in a fixed cell, 3 runs (cell with vacuum): from 30 s (20 atoms, 81 k-points, 5 steps) to 50 s (30 atoms, 45 k-points, 6 steps) on 16 vCPUs (AMD EPYC), summing to 2.0 min.", "Our DFT code, r²SCAN single point, 4 runs: from 23 s (10 atoms, 1,512 k-points) to 68 s (40 atoms, 84 k-points, cell with vacuum) on 16 vCPUs (AMD EPYC), summing to 3.2 min.", "Our DFT code, r²SCAN single point (5 atoms, 3,528 k-points): 40 s on 4 vCPUs (AMD EPYC).", "Together these used 2.7 vCPU-hours and 8 s of an H100.", "These runs were for 5 cuts of its faces together."]}}